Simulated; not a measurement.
{"formula": "KTbS2", "space_group": "R-3m", "property": "Seebeck coefficient against doping and temperature", "of": {"carriers": "holes"}, "method": {"name": "Boltzmann equation at a constant relaxation time, on HSE06's bands without spin–orbit coupling, as our own script fitted them to its levels and r²SCAN's", "program": "Our DFT code and BoltzTraP2 26.3.1", "known_error": "In our only tests with gaps over 1 eV in r²SCAN, on three oxides and TiCoSb, whose gaps reach 2.2 eV, it fell short of all 14 measured coefficients, typically by a third. Those tests were with spin–orbit coupling."}, "notes": ["BoltzTraP2 interpolated the bands from 265 k-points that symmetry leaves distinct, and misses further points near the edges by about 1 meV.", "Each mass is that of one parabolic band with as many holes and the same conductivity or Seebeck coefficient.", "The values without an axis are for grains of all orientations side by side.", "While one sign of carrier conducts, the coefficient depends on how the relaxation time changes with energy, and not on its length. The second set of values has scattering in proportion to the density of states, which in doped crystals missed measurements by more, nearly always falling short, and sometimes had the wrong sign.", "Doping only moves the Fermi level in the static crystal's bands, which is crude at 10²¹ per cm³. Phonon drag and polarons are left out, and whether the crystal can be so doped or so heated isn't calculated.", "The remaining notes are on the crystal's structure and ground state.", "Tb is calculated as trivalent, with its 4f electrons held in the core, so their moment and levels are left out. Its PAW file is pslibrary's, regenerated with an added f projector that was set by agreement with VASP.", "The gap in r²SCAN+rVV10 is usually too narrow, but the 4f levels that are left out, above all Pr's and Tb's, can really lie inside a wide gap, and make the real one narrower still."], "caution": "Some of these results are doubtful; see the notes after them.", "values": {"net_doping_per_cm3": [1e+18, 1e+19, 1e+20, 1e+21], "seebeck_coefficient_microvolt_per_K": {"300 K": [559, 362, 178, 43], "600 K": [652, 454, 260, 101], "900 K": [716, 518, 323, 153]}, "seebeck_coefficient_with_scattering_by_density_of_states_microvolt_per_K": {"300 K": [497, 301, 125, 9], "600 K": [589, 391, 199, 35], "900 K": [643, 445, 250, 73]}, "seebeck_coefficient_by_axis_microvolt_per_K": {"a": {"300 K": [561, 364, 180, 42], "600 K": [653, 455, 260, 96], "900 K": [714, 516, 320, 148]}, "c": {"300 K": [529, 332, 143, 90], "600 K": [643, 446, 259, 184], "900 K": [752, 555, 364, 214]}}, "conductivity_over_relaxation_time_1e18_per_ohm_m_s": {"300 K": [0.035, 0.35, 3.4, 25], "600 K": [0.03, 0.3, 2.9, 22], "900 K": [0.025, 0.24, 2.4, 20]}, "conductivity_over_relaxation_time_by_axis_1e18_per_ohm_m_s": {"a": {"300 K": [0.048, 0.48, 4.7, 37], "600 K": [0.042, 0.42, 4.1, 31], "900 K": [0.034, 0.34, 3.3, 27]}, "c": {"300 K": [0.0082, 0.081, 0.71, 2.6], "600 K": [0.0056, 0.056, 0.52, 4.1], "900 K": [0.0049, 0.049, 0.48, 4.7]}}, "fermi_level_below_the_valence_band_top_eV": {"300 K": [-0.1, -0.04, 0.03, 0.19], "600 K": [-0.27, -0.15, -0.02, 0.16], "900 K": [-0.46, -0.28, -0.09, 0.13]}, "conductivity_mass_in_electron_masses": {"300 K": [0.81, 0.81, 0.83, 1.1], "600 K": [0.94, 0.94, 0.97, 1.3], "900 K": [1.1, 1.2, 1.2, 1.4]}, "seebeck_mass_in_electron_masses": {"300 K": [1.7, 1.7, 1.7, 1.4], "600 K": [1.7, 1.7, 1.7, 1.8], "900 K": [1.9, 1.9, 1.9, 2.1]}, "highest_power_factor_over_relaxation_time_1e10_W_per_m_K2_s": {"300 K": 11, "600 K": 26, "900 K": 46}, "doping_at_that_power_factor_per_cm3": {"300 K": 2e+20, "600 K": 4e+20, "900 K": 1e+21}, "seebeck_coefficient_at_that_power_factor_microvolt_per_K": {"300 K": 138, "600 K": 158, "900 K": 153}, "gap_of_these_bands_eV": 3.19}, "structure": {"cell": {"a": 4.037, "c": 21.801}, "sites": [["K", "3a", 0, 0, 0], ["Tb", "3b", 0, 0, 0.5], ["S", "6c", 0, 0, 0.2351]], "relaxed_in": "r²SCAN+rVV10", "starting_structure": "a measured one from the Crystallography Open Database"}, "ground_state": {"method": "r²SCAN+rVV10", "program": "our DFT code", "energy_above_hull_meV_per_atom": 0, "magnetic_order_without_4f_moments": "none"}, "notes_on_the_results": {"notes": ["The bands are r²SCAN's, corrected by a fit to HSE06's own levels at 58 k-points. Near the edges the fit misses a point that is left out of it by about 1 meV, on average.", "The bands have a gap of 3.19 eV, against a gap of 2.64 eV in r²SCAN. The 4f electrons of Tb are held in the core. That leaves out their moments, which would scatter the carriers, and their levels, which may lie in the gap and trap them.", "Within 0.3 eV of their top, the valence bands have maxima at Γ (one valley, shared by 2 bands) and at a point near k = (0.04, 0.04, 0) (one valley, 0.28 eV lower). Here k is in the reciprocal axes of the conventional cell. Valleys with a barrier of under 15 meV between them count as one.", "These bands leave out spin–orbit coupling, which our DFT code can't give with the PAW files that we made to hold 4f in the core. It would change the coefficient wherever it splits or moves a band's edge, and may well split the holes', which several bands share. In VASP's r²SCAN, the bands have a gap of 2.61 eV with it, and a gap of 2.67 eV without.", "The highest power factor is sought among the dopings of 10¹⁷ to 10²¹ per cm³ that give the coefficient the carriers' own sign, and leave the Fermi level within 0.5 eV of the gap. At 900 K it is still rising at one of those limits."]}, "run_times": {"this_property": ["Our DFT code, r²SCAN single point, 2 runs (4 atoms): 6 s (108 k-points) and 8 s (400 k-points) on 4 vCPUs (AMD EPYC).", "Our DFT code, r²SCAN single point with band energies, 7 runs (4 atoms, 108 k-points): from 5 s (bands at 8 k-points) to 11 s (bands at 133 k-points) on 4 vCPUs, summing to 56 s.", "Gaussian-process model of a hybrid's correction to the bands, 3 runs: 1 to 2 s each on 4 vCPUs (Intel Xeon), summing to 4 s.", "Our DFT code, HSE06 single point with band energies, 2 runs (4 atoms, 50 k-points, light settings): 53 s (bands at 20 k-points) and 66 s (bands at 28 k-points) on 16 vCPUs (AMD EPYC).", "BoltzTraP2, band interpolation and Boltzmann transport (4 atoms, 4 bands, 265 irreducible k-points): 5 s on 4 vCPUs (Intel Xeon).", "BoltzTraP2, band interpolation and search for valleys (4 atoms, 4 bands, 265 irreducible k-points): 4 s on 4 vCPUs (Intel Xeon).", "Together these used 37 vCPU-minutes."]}}